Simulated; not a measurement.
{"formula": "TiMnPt2", "space_group": "Pmmm", "property": "orbital make-up of the electronic states", "method": {"name": "r²SCAN, with Löwdin's projections of the states", "program": "our DFT code", "known_error": "In our tests on 61 crystals, our DFT code and VASP agreed within 0.05 eV on a centre and 1 point on a share nine times in ten, but another choice of orbitals often changes a share by 10 to 60% of itself, and typically moves a centre by 0.1 eV, or by 0.3 for an early metal's d and 0.7 for a metal's p."}, "notes": ["Our DFT code projects the states on free atoms' orbitals, made orthogonal by Löwdin's method, and our own script averages over energy, so counts and shares are approximate.", "A shell's centre is the mean energy of the middle 80% of its filled states, over all its element's atoms, and its marks are the means around their 10% and 90% points. Its count includes its share of the bonds, so a formally empty shell has one too.", "Energies are from the Fermi level, and states are counted down to −12 eV, or −17 for Ti 3d. A shell may have gaps between its marks, so its centre is a mean and needn't be a level. Weight in a distant band can pull a mark far out, and the centre too.", "Densities of states are of both spins, and are converged to about 5%, except beside narrow peaks and in dips. Those at the Fermi level are averaged over about 0.1 eV, so beside a steep edge they take in its tail.", "The rest of the states lies in shells that aren't named, such as most elements' outer s, or in no orbital, as between the atoms. Most metals' empty p shells aren't projected on, so their neighbours' counts and shares take in part of that weight.", "These states are calculated without spin–orbit coupling, which would split Pt 5d.", "The remaining notes are on the crystal's structure and ground state.", "r²SCAN can give a metal moments that are too large, or that the real one lacks, and can choose the wrong order."], "caution": "The crystal's structure or ground state is in some doubt; see the notes after the results.", "structure": {"cell": {"a": 2.819, "b": 3.745, "c": 5.664}, "sites": [["Ti", "1a", 0, 0, 0], ["Mn", "1c", 0, 0, 0.5], ["Pt", "2t", 0.5, 0.5, 0.2531]], "relaxed_in": "r²SCAN", "starting_structure": "a calculated one from the Alexandria database"}, "values": {"filled_shells": {"Ti 3d": {"electrons_per_atom": 2.9, "centre_eV": -2.41, "lower_mark_eV": -5.7, "upper_mark_eV": -0.2}, "Mn 3d": {"electrons_per_atom": 5.5, "centre_eV": -3.4, "lower_mark_eV": -5.6, "upper_mark_eV": -1.6}, "Pt 5d": {"electrons_per_atom": 9.0, "centre_eV": -4.18, "lower_mark_eV": -6.0, "upper_mark_eV": -2.1}}, "states_at_the_fermi_level_per_eV_per_atom": 0.65, "mean_states_per_eV_per_atom_in_ranges_from_the_fermi_level": {"−1.5 to 0 eV": 0.49, "−0.3 to 0 eV": 0.66, "0 to 0.3 eV": 0.61, "0 to 1.5 eV": 0.96}, "shares_at_the_fermi_level_percent": {"Ti 3d": 52, "Pt 5d": 20, "Mn 3d": 17, "the rest": 11}, "states_at_the_fermi_level_per_eV_per_atom_of_its_element": {"Ti 3d": 1.34, "Mn 3d": 0.44, "Pt 5d": 0.25}}, "ground_state": {"method": "r²SCAN", "program": "our DFT code", "energy_above_hull_meV_per_atom": 14, "magnetic_order": "antiferromagnetic"}, "notes_on_the_results": {"notes": ["Within 1.5 eV of the Fermi level the density of states, per eV and atom and averaged over about 0.1 eV, is highest (1.45) at +1.25 eV. Within 1.5 eV of the Fermi level it is lowest (0.33) at −0.65 eV.", "The remaining notes are on the crystal's structure and ground state.", "The crystal's relaxation began in space group P4/mmm with 4 atoms in the primitive cell, and didn't keep that symmetry.", "Against the structure on which the magnetic orders were first compared, the lowest one's relaxation strains the crystal by up to 15.8%."]}, "run_times": {"this_property": ["Our DFT code, r²SCAN single point with density of states (8 atoms, 490 k-points, 2,592-point k-mesh for the density of states, spin-polarised): 84 s on 16 vCPUs (Intel Xeon)."]}}